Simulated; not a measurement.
{"formula": "NaSi3BO8", "space_group": "P-1", "property": "the elastic constants, and the bulk, shear and Young's moduli", "method": {"name": "small strains, starting from the crystal as relaxed in PBE+D3", "program": "our DFT code", "run_in": "PBE+D3", "as_run": ["Our DFT code strained the relaxed crystal, in PBE+D3."], "by_quantity": ["bulk modulus: PBE+D3, Hill's mean"], "in_general": "The cell is strained slightly along each independent direction, its atoms are relaxed, and the elastic constants are read from the stresses, in the ground state's own method and magnetic order. The moduli are Hill's means for a dense polycrystal at 0 K. They say how a perfect crystal gives at first, and nothing of when it yields or breaks. Our DFT code, VASP or ABINIT gives the forces and stresses, and our own scripts fit the constants to them. Outside our DFT code they also relax the atoms, and they correct VASP's stress for its cutoff."}, "notes": ["Our DFT code strained the relaxed crystal, in PBE+D3."], "values": {"bulk_modulus_in_GPa": 74, "shear_modulus_in_GPa": 48, "Young's_modulus_in_GPa": 117}, "structure": {"cell": {"a": 6.843, "b": 7.212, "c": 7.467, "alpha": 115.52, "beta": 100.68, "gamma": 106.81}, "sites": [["Na", "2i", 0.1317, 0.2638, 0.2485], ["Si", "2i", 0.2093, 0.8163, 0.1967], ["Si", "2i", 0.3211, 0.8023, 0.6007], ["Si", "2i", 0.3547, 0.5458, 0.8186], ["B", "2i", 0.2223, 0.1729, 0.8517], ["O", "2i", 0.0042, 0.1421, 0.8717], ["O", "2i", 0.2037, 0.706, 0.3478], ["O", "2i", 0.2136, 0.9422, 0.7507], ["O", "2i", 0.2335, 0.6508, 0.9801], ["O", "2i", 0.2718, 0.2773, 0.7275], ["O", "2i", 0.2758, 0.5683, 0.6076], ["O", "2i", 0.3818, 0.3118, 0.0739], ["O", "2i", 0.4158, 0.0642, 0.3273]], "relaxed_in": "PBE+D3", "starting_structure": "a measured one from the Crystallography Open Database"}, "notes_on_the_results": {"notes": ["Elastic constants in GPa (atoms relaxed under strains of about 1%, x along a and y in the plane of a and b): C₁₁ = 215, C₁₂ = 13.0, C₁₃ = 48.9, C₂₂ = 165, C₂₃ = 45.0, C₃₃ = 114, C₄₄ = 56.2, C₅₅ = 38.1, C₆₆ = 36.7, C₁₄ = 1.5, C₁₅ = 14.2, C₁₆ = 7.6, C₂₄ = −30.6, C₂₅ = 6.3, C₂₆ = −11.3, C₃₄ = −19.7, C₃₅ = 5.9, C₃₆ = 5.8, C₄₅ = −0.2, C₄₆ = 7.0, C₅₆ = −2.6.", "A polycrystal, by Hill's mean: bulk modulus 73.5 GPa, shear modulus 47.6 GPa, Young's modulus 117 GPa, Poisson's ratio 0.23."]}, "run_times": {"this_calculation": ["Our DFT code, PBE+D3 relaxation in a fixed cell for the elastic constants, 13 runs (26 atoms, 64 k-points): from 10 s to 27 s (both of those: 5 steps) on 16 vCPUs, summing to 3.6 min."]}}